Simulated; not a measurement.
{"formula": "Sb4Te3Se3", "space_group": "Cm", "property": "electric field gradients and quadrupole couplings", "method": {"name": "r²SCAN+rVV10", "program": "dft", "known_error": "These runs use's own PAW data, which differ from the ground state's."}, "notes": ["The gradients are for atoms at rest. Vzz is the tensor's principal value of largest size. A coupling is the size of eQVzz/h, for the isotope's tabulated quadrupole moment Q (Stone, IAEA, INDC(NDS)-0833, 2021). A site's number counts its element's sites in the structure's order.", "Spin–orbit coupling is left out, which can move the gradients at and beside Sb and Te. In our tests it moved some heavy elements' by next to nothing, and Bi's in Bi₂Se₃ by over half.", "The remaining notes are on the crystal's structure and ground state.", "Without spin–orbit coupling, a narrow gap in r²SCAN+rVV10 of a compound of Sb, Te, Hg or Tl can be too wide as well as too narrow.", "With spin–orbit coupling a gap in r²SCAN+rVV10 is usually too narrow, so it needn't be nearer the real one than the gap without."], "caution": "Some of these results are doubtful; see the notes after them.", "values": {"sites": {"Sb1": {"Vzz_1e21_V_per_m2": 0.54, "asymmetry": 0.38, "Vzz_axis": "at 73° to its shortest bond (to Te)", "isotope": "121Sb", "quadrupole_coupling_size_MHz": 7.11, "highest_NQR_line_MHz": 2.08}, "Sb2": {"Vzz_1e21_V_per_m2": 4.83, "asymmetry": 0.01, "Vzz_axis": "at 13° to its shortest bond (to Se)", "isotope": "121Sb", "quadrupole_coupling_size_MHz": 63.5, "highest_NQR_line_MHz": 19.0}, "Sb3": {"Vzz_1e21_V_per_m2": -0.45, "asymmetry": 0.81, "Vzz_axis": "along a", "isotope": "121Sb", "quadrupole_coupling_size_MHz": 5.94, "highest_NQR_line_MHz": 1.62}, "Sb4": {"Vzz_1e21_V_per_m2": -4.92, "asymmetry": 0.38, "Vzz_axis": "along its bonds to Se and Te", "isotope": "121Sb", "quadrupole_coupling_size_MHz": 64.6, "highest_NQR_line_MHz": 18.9}, "Te1": {"Vzz_1e21_V_per_m2": 1.25, "asymmetry": 0.66}, "Te2": {"Vzz_1e21_V_per_m2": -3.37, "asymmetry": 0.36}, "Te3": {"Vzz_1e21_V_per_m2": -2.36, "asymmetry": 0.64}, "Se1": {"Vzz_1e21_V_per_m2": 5.39, "asymmetry": 0.17}, "Se2": {"Vzz_1e21_V_per_m2": -6.96, "asymmetry": 0.36}, "Se3": {"Vzz_1e21_V_per_m2": 5.32, "asymmetry": 0.01}}}, "structure": {"cell": {"a": 20.249, "b": 4.159, "c": 7.199, "beta": 96.93}, "sites": [["Sb", "2a", 0, 0, 0], ["Sb", "2a", 0.18, 0, 0.3882], ["Sb", "2a", 0.497, 0, 0.4999], ["Sb", "2a", 0.6774, 0, 0.8989], ["Te", "2a", 0.4118, 0, 0.8073], ["Te", "2a", 0.7654, 0, 0.5894], ["Te", "2a", 0.9111, 0, 0.3011], ["Se", "2a", 0.0896, 0, 0.6988], ["Se", "2a", 0.2529, 0, 0.0877], ["Se", "2a", 0.5884, 0, 0.197]], "relaxed_in": "r²SCAN+rVV10", "starting_structure": "a calculated one from the Materials Project"}, "ground_state": {"method": "r²SCAN+rVV10", "program": "dft", "energy_above_hull_meV_per_atom": 3, "magnetic_order": "none"}, "notes_on_the_results": {"notes": ["By Löwdin's projections in the DFT code, Sb1's p orbital along the axis of Vzz holds 0.89 electrons, and the two across it 0.89 each on average; Sb2's p orbital along the axis of Vzz holds 0.83 electrons, and the two across it 0.89 each on average; Sb4's p orbital along the axis of Vzz holds 0.88 electrons, and the two across it 0.82 each on average. These counts move charge from anions to cations, so they compare only between sites with like neighbours, and to about 0.03 electron. In our tests an imbalance of under 0.2 electron followed the gradient poorly.", "Where the asymmetry is near 1, Vzz's sign and axis say little."]}, "run_times": {"this_property": ["r²SCAN+rVV10 single point with electric field gradients (10 atoms, 1,440 k-points): 84 s on 16 vCPUs (Intel Xeon).", "r²SCAN+rVV10 single point with electric field gradients on a coarser k-mesh as a check (10 atoms, 756 k-points): 50 s on 16 vCPUs (Intel Xeon).", "r²SCAN+rVV10 single point (10 atoms, 144 k-points): 23 s on 16 vCPUs (Intel Xeon).", "Together these used 42 vCPU-minutes."]}}